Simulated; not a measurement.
{"series": "dissociative adsorption, as the site changes (reaction: Ga(C₂H₅)₃(g) → Ga(C₂H₅)₂* + C₂H₅*; crystal: Si; face: (001)-2×1; cover of the other sites: H)", "what_changes": "the site", "about": "These values are gathered from the members' own records, and the series may have further members that aren't given here. A pair of members is compared in the methods that have both. The methods disagree on it if two put it in opposite orders, each by more than any stated margin, and it's otherwise too close to tell if one is within that margin. Signs are counted likewise. A percentage is null where the mean size is within the margin. Agreement between methods doesn't show that they're right.", "quantities": [{"quantity": "the adsorption energy, in eV", "methods_and_checks": [{"for": ["at neighbouring atoms of two dimers in one row (bare Si and bare Si)"], "about": "Plane-wave PAW DFT on slabs in the DFT code, with no zero-point terms. A learned potential proposed the structures, r²SCAN+rVV10 converged them, and any other method is a single point on those. This sort of step missed our check against measurements. Against 3 measured activation energies of hydrides' and HCl's sticking on Si(001) and Ge(001), with zero-point terms added and the lowest of our mechanisms for each, r²SCAN+rVV10 was off by 0.33 eV on average (98% of their mean size), and too low in each. On the same structures the error was 0.26 eV (77%) in HSE06-D3(BJ), 0.21 eV (62%) in rev-vdW-DF2, 0.19 eV (57%) in RPBE. An apparent activation energy of sticking is only a rough measure of the saddle's energy from the gas. RPBE has no dispersion term, so can put a state that dispersion binds, as it does a large adsorbed molecule, far too high. The methods' agreement is therefore also counted without it."}, {"for": ["at the two atoms of one dimer (bare Si and bare Si)"], "about": "Plane-wave PAW DFT on slabs in the DFT code, with no zero-point terms. A learned potential proposed the structures, r²SCAN+rVV10 converged them, and any other method is a single point on those. This sort of step missed our check against measurements. Against 3 measured activation energies of hydrides' and HCl's sticking on Si(001) and Ge(001), with zero-point terms added and the lowest of our mechanisms for each, r²SCAN+rVV10 was off by 0.33 eV on average (98% of their mean size), and too low in each. On the same structures the error was 0.26 eV (77%) in HSE06-D3(BJ), 0.21 eV (62%) in rev-vdW-DF2, 0.19 eV (57%) in RPBE. An apparent activation energy of sticking is only a rough measure of the saddle's energy from the gas. RPBE has no dispersion term, so can put a state that dispersion binds, as it does a large adsorbed molecule, far too high. The methods' agreement is therefore also counted without it. A value “on a cluster” is a hybrid's on the slab, corrected to the named method on a cluster that is cut from it, and so isn't independent of that hybrid's."}], "members": [{"member": "at neighbouring atoms of two dimers in one row (bare Si and bare Si)", "r²SCAN+rVV10": -1.09, "HSE06-D3(BJ)": -1.19, "rev-vdW-DF2": -1.21, "RPBE": 0.03}, {"member": "at the two atoms of one dimer (bare Si and bare Si)", "r²SCAN+rVV10": -1.18, "HSE06-D3(BJ)": -1.2, "rev-vdW-DF2": -1.09, "RPBE": 0.02, "ωB97M-V on a cluster": -1.04}], "agreement": {"margin": 0.03, "all methods but RPBE and ωB97M-V on a cluster": {"on_each_member's_sign": {"agree": 2, "disagree": 0}, "on_each_pair's_order": {"agree": 0, "disagree": 1}}, "all methods": {"on_each_member's_sign": {"agree": 0, "disagree": 0, "too_close_to_tell": 2}, "on_each_pair's_order": {"agree": 0, "disagree": 1}}, "HSE06-D3(BJ) against r²SCAN+rVV10": {"on_each_member's_sign": {"agree": 2, "disagree": 0}, "on_each_pair's_order": {"agree": 0, "disagree": 0, "too_close_to_tell": 1}, "mean_difference": -0.06, "mean_absolute_difference_as_percent_of_the_mean_size": 5.3, "mean_absolute_difference_in_changes_between_members_as_percent_of_their_mean_size": 88.9}, "rev-vdW-DF2 against r²SCAN+rVV10": {"on_each_member's_sign": {"agree": 2, "disagree": 0}, "on_each_pair's_order": {"agree": 0, "disagree": 1}, "mean_difference": -0.015, "mean_absolute_difference_as_percent_of_the_mean_size": 9.3, "mean_absolute_difference_in_changes_between_members_as_percent_of_their_mean_size": 233.3}, "RPBE against r²SCAN+rVV10": {"on_each_member's_sign": {"agree": 0, "disagree": 0, "too_close_to_tell": 2}, "on_each_pair's_order": {"agree": 0, "disagree": 0, "too_close_to_tell": 1}, "mean_difference": 1.16, "mean_absolute_difference_as_percent_of_the_mean_size": 102.2, "mean_absolute_difference_in_changes_between_members_as_percent_of_their_mean_size": 88.9}}}, {"quantity": "the reaction energy, in eV", "methods_and_checks": [{"for": ["at neighbouring atoms of two dimers in one row (bare Si and bare Si)"], "about": "Plane-wave PAW DFT on slabs in the DFT code, with no zero-point terms. A learned potential proposed the structures, r²SCAN+rVV10 converged them, and any other method is a single point on those. This sort of step missed our check against measurements. Against 3 measured activation energies of hydrides' and HCl's sticking on Si(001) and Ge(001), with zero-point terms added and the lowest of our mechanisms for each, r²SCAN+rVV10 was off by 0.33 eV on average (98% of their mean size), and too low in each. On the same structures the error was 0.26 eV (77%) in HSE06-D3(BJ), 0.21 eV (62%) in rev-vdW-DF2, 0.19 eV (57%) in RPBE. An apparent activation energy of sticking is only a rough measure of the saddle's energy from the gas. RPBE has no dispersion term, so can put a state that dispersion binds, as it does a large adsorbed molecule, far too high. The methods' agreement is therefore also counted without it."}, {"for": ["at the two atoms of one dimer (bare Si and bare Si)"], "about": "Plane-wave PAW DFT on slabs in the DFT code, with no zero-point terms. A learned potential proposed the structures, r²SCAN+rVV10 converged them, and any other method is a single point on those. This sort of step missed our check against measurements. Against 3 measured activation energies of hydrides' and HCl's sticking on Si(001) and Ge(001), with zero-point terms added and the lowest of our mechanisms for each, r²SCAN+rVV10 was off by 0.33 eV on average (98% of their mean size), and too low in each. On the same structures the error was 0.26 eV (77%) in HSE06-D3(BJ), 0.21 eV (62%) in rev-vdW-DF2, 0.19 eV (57%) in RPBE. An apparent activation energy of sticking is only a rough measure of the saddle's energy from the gas. RPBE has no dispersion term, so can put a state that dispersion binds, as it does a large adsorbed molecule, far too high. The methods' agreement is therefore also counted without it. A value “on a cluster” is a hybrid's on the slab, corrected to the named method on a cluster that is cut from it, and so isn't independent of that hybrid's."}], "members": [{"member": "at neighbouring atoms of two dimers in one row (bare Si and bare Si)", "note": "In RPBE another of its products lies lower.", "r²SCAN+rVV10": -3.28, "HSE06-D3(BJ)": -3.47, "rev-vdW-DF2": -3.24, "RPBE": -2.07}, {"member": "at the two atoms of one dimer (bare Si and bare Si)", "r²SCAN+rVV10": -3.16, "HSE06-D3(BJ)": -3.33, "rev-vdW-DF2": -2.94, "RPBE": -1.8, "ωB97M-V on a cluster": -3.25}], "agreement": {"margin": 0.03, "all methods but RPBE and ωB97M-V on a cluster": {"on_each_member's_sign": {"agree": 2, "disagree": 0}, "on_each_pair's_order": {"agree": 1, "disagree": 0}}, "all methods": {"on_each_member's_sign": {"agree": 2, "disagree": 0}, "on_each_pair's_order": {"agree": 1, "disagree": 0}}, "HSE06-D3(BJ) against r²SCAN+rVV10": {"on_each_member's_sign": {"agree": 2, "disagree": 0}, "on_each_pair's_order": {"agree": 1, "disagree": 0}, "mean_difference": -0.18, "mean_absolute_difference_as_percent_of_the_mean_size": 5.6, "mean_absolute_difference_in_changes_between_members_as_percent_of_their_mean_size": 16.7}, "rev-vdW-DF2 against r²SCAN+rVV10": {"on_each_member's_sign": {"agree": 2, "disagree": 0}, "on_each_pair's_order": {"agree": 1, "disagree": 0}, "mean_difference": 0.13, "mean_absolute_difference_as_percent_of_the_mean_size": 4.0, "mean_absolute_difference_in_changes_between_members_as_percent_of_their_mean_size": 150.0}, "RPBE against r²SCAN+rVV10": {"on_each_member's_sign": {"agree": 2, "disagree": 0}, "on_each_pair's_order": {"agree": 1, "disagree": 0}, "mean_difference": 1.29, "mean_absolute_difference_as_percent_of_the_mean_size": 39.9, "mean_absolute_difference_in_changes_between_members_as_percent_of_their_mean_size": 125.0}}}]}